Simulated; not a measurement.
{"formula": "BaIn2Te4", "space_group": "P4/nbm", "property": "relaxed structure and formation energy", "method": {"name": "r²SCAN+rVV10", "program": "dft"}, "notes": ["A learned potential took the relaxation's first steps, and DFT finished it. No distortion of lower symmetry was looked for, except any that an order of spins or orbitals brings, so the crystal may be unstable against one.", "The values with spin–orbit coupling rest on a further run, with no atom moved. All the others leave it out.", "The hull is built from a list of measured and predicted phases of these elements, in the same method. Most of those were relaxed by a learned potential and then loosely by DFT, which in a few left the potential's cell as it was.", "A label such as In1 counts that element's sites, in the structure's order.", "The formation energy is relative to bcc Ba, fcc In and trigonal Te.", "The gap in r²SCAN+rVV10 is typically 20 to 30% too narrow, by our tests.", "With spin–orbit coupling a gap in r²SCAN+rVV10 is usually too narrow, so it needn't be nearer the real one than the gap without."], "structure": {"origin_choice": 2, "cell": {"a": 8.568, "c": 7.141}, "sites": [["Ba", "2a", 0.25, 0.25, 0], ["In", "2c", 0.75, 0.25, 0], ["In", "2d", 0.75, 0.25, 0.5], ["Te", "8m", 0.0703, 0.9297, 0.25]], "relaxed_in": "r²SCAN+rVV10", "before_relaxation": {"source": "a guess, made by putting other elements into another crystal's structure, and relaxing or resizing it with learned potentials", "space_group": "P4/nbm", "origin_choice": 2, "cell": {"a": 8.659, "c": 7.149}, "sites": [["Ba", "2a", 0.25, 0.25, 0], ["In", "2c", 0.75, 0.25, 0], ["In", "2d", 0.75, 0.25, 0.5], ["Te", "8m", 0.0718, 0.9282, 0.2482]]}}, "values": {"formation_energy_eV_per_atom": -0.958, "energy_above_hull_meV_per_atom": 0, "cohesive_energy_eV_per_atom": 3.46, "band_gap_eV": 1.21, "gap_is_direct": true, "least_direct_gap_eV": 1.21, "density_g_per_cm3": 5.56, "volume_Å3_per_atom": 37.45, "magnetic_order": "none", "formation_energy_with_spin_orbit_eV_per_atom": -0.953, "band_gap_with_spin_orbit_eV": 0.97, "least_direct_gap_with_spin_orbit_eV": 0.97, "dimensions_of_bonding": 3, "is_polar": false, "nearest_neighbours_Å": {"In–Te": 2.82, "Ba–Te": 3.62}, "neighbours": {"Ba": "8 Te at 3.62 Å", "In1": "4 Te at 2.82 Å [InTe₄ tetrahedron, angles 101 to 114°]", "In2": "4 Te at 2.82 Å [InTe₄ tetrahedron, angles 101 to 114°]", "Te": "2 In at 2.82 Å (79° apart) and 2 Ba at 3.62 Å"}, "shortest_distances_of_other_pairs_Å": {"In–In": 3.57}, "lowest_mixture_of_other_formulas": [{"formula": "In2Te3", "space_group": "Cc", "share_of_atoms": 0.714, "formation_energy_eV_per_atom": -0.42, "structure_is_from": "our own calculations"}, {"formula": "BaTe", "space_group": "Fm-3m", "share_of_atoms": 0.286, "formation_energy_eV_per_atom": -2.114, "structure_is_from": "the Materials Project"}], "energy_above_that_mixture_meV_per_atom": -55}, "notes_on_the_results": {"notes": ["Through its 8 Te, Ba shares edges with 4 Ba and 4 In, and corners with 8 In. Through its 4 Te, In1 shares edges with 4 Ba and 2 In. Through its 4 Te, In2 shares edges with 2 In, and corners with 8 Ba.", "Another structure of this formula, one from the Materials Project in space group Cccm, lies 1 meV per atom below the crystal, which counts as a tie, and has nearly the same volume.", "The relaxed crystal is itself among the listed phases, one built by analogy with a form of BaAl₂Te₄.", "No moments survive from a start with parallel spins.", "The band gap is direct, at Γ. The conduction bands are as low at Z, to within 0.01 eV."], "on_the_method": {"known_error": "On compounds with a large volume per atom in our tests, it missed measured formation enthalpies by 0.06 eV per atom and volumes by 1.7% on average. Its competing phases and elements may have used any of our builds. Put on one zero, their energies agreed within 0.13 meV per atom in nine of ten, but about one magnetic run in fifty ended in another state."}}, "run_times": {"relaxation_and_ground_state": ["The learned potential PET-MAD, first guess at the structure, which DFT may not use (14 atoms): 12 s on 4 vCPUs (AMD EPYC).", "r²SCAN+rVV10 single point, 2 runs (14 atoms): 11 s (3×3×3 k-mesh) and 23 s (16 k-points, spin-polarised) on 4 vCPUs (AMD EPYC).", "r²SCAN+rVV10 relaxation (14 atoms, 16 k-points, 7 steps): 36 s on 4 vCPUs (AMD EPYC).", "r²SCAN+rVV10 relaxation (14 atoms, 72 k-points, 2 steps): 9 s on 16 vCPUs (AMD EPYC).", "r²SCAN+rVV10 single point with band energies (14 atoms, 16 k-points, bands at 27 k-points): 11 s on 16 vCPUs (AMD EPYC).", "r²SCAN+rVV10 single point with band energies (14 atoms, 16 k-points, bands at 15 k-points): 22 s on 4 vCPUs (AMD EPYC).", "r²SCAN+rVV10+SOC single point with band energies, 2 runs (14 atoms, 3×3×3 k-mesh): 16 s (bands at 10 k-points) and 24 s (with a search for the band edges over many further k-points) on 16 vCPUs (AMD EPYC).", "Together these used 23 vCPU-minutes."]}}